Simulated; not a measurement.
{"formula": "NiIrS4", "space_group": "P2_1/c", "property": "altermagnetism and spin splitting", "method": {"name": "r²SCAN", "program": "dft", "known_error": "Its classing of a given order agreed with a second analysis for all 137 antiferromagnets in our tests, so it is as sure as the calculated order and structure."}, "notes": ["The values leave out spin–orbit coupling.", "The remaining notes are on the crystal's structure and ground state.", "r²SCAN can give a metal moments that are too large, or that the real one lacks, and can choose the wrong order."], "caution": "The crystal's structure or ground state is in some doubt; see the notes after the results.", "values": {"is_altermagnet": false, "largest_spin_moment_within_a_sphere_μB": 1.26, "best_other_order_less_best_altermagnet_meV_per_magnetic_atom": -47}, "structure": {"cell": {"a": 5.647, "b": 5.706, "c": 5.761, "beta": 88.29}, "sites": [["Ni", "2a", 0, 0, 0], ["Ir", "2d", 0.5, 0, 0.5], ["S", "4e", 0.1127, 0.1086, 0.396], ["S", "4e", 0.3742, 0.6283, 0.3695]], "relaxed_in": "r²SCAN", "starting_structure": "a calculated one from the Alexandria database"}, "ground_state": {"method": "r²SCAN", "program": "dft", "energy_above_hull_meV_per_atom": 73, "magnetic_order": "antiferromagnetic"}, "notes_on_the_results": {"notes": ["In the calculated order, spins are opposed in half of the Ni–Ni pairs at 4.05 Å and in none at 5.65 Å. The real crystal's pattern can be another.", "It isn't an altermagnet, since a translation takes one spin's atoms to the other's, which makes the two spins' bands the same at every k-point. Of the orders that were searched, the best altermagnet lies 47 meV per Ni higher. That compares the best order of each sort on the structure and k-points of the search's rougher runs, and so leaves out what each gains by relaxing.", "The remaining notes are on the crystal's structure and ground state.", "The ground state's bands, in r²SCAN, touch or overlap only slightly, and that functional can close a real gap."]}}